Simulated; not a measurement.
{"film": "amorphous In–Ga–Zn oxide (In:Ga:Zn = 1:4:1)", "defect": "an oxygen vacancy", "method": "Plane-wave PAW DFT in VASP 6.6.1, with the potentials In_d, Ga_d_GW, Zn, O and H, at 450 eV, in a periodic amorphous cell of about 72 metal atoms, made self-consistent at the one k-point (¼, ¼, ¼). Each run begins with a rough one in PBEsol, which in a charged cell gives a BRMIX warning, as it starts from neutral atoms. Every run is a single point at a structure that r²SCAN relaxed in our DFT code, in a cell that a learned potential had quenched. A defect's structure is a minimum from a search about one site. It needn't be the lowest there, nor its charge the stable one. The cell has one defect for about 100 O, and a uniform background cancels any charge. Its O are matched to the perfect film's by the least movement, which also names any vacant site, and a distance from the defect is from the nearest of that site and its H. The O K edge is the absorption of X-rays by one O's 1s electron, in the dipole approximation, as the mean of three polarisations. The cell is made self-consistent, without spin, with a whole 1s electron or half of one taken from that O and from the cell, in the meta-GGA r²SCAN or LAK. With that density held, the empty levels are found at four special k-points. A line's energy is its level, plus the cost in total energy of the whole hole in the same functional, plus one constant for each method, which puts crystalline ZnO's highest peak at 537.6 eV, the median of seven published spectra, which span 1.1 eV. Lines are Gaussians, 1 eV wide at half height, and there are no vibrations or excitations of a second electron. Everything is for 528 to 548 eV. The edge is where the cross-section first reaches 0.25 Mb, the mean energy is weighted by it, and a peak is a maximum that stands out by 3% of the highest. An initial-state shift is the depth of r²SCAN's 1s level with no hole, less the mean in the perfect cell. For that, the levels of the half of the atoms that lie furthest from the defect are aligned with the perfect cell's. The O is the hydroxyl's, or at a vacancy the one within 4 Å whose level the vacancy changes most, up or down. It's compared with the O at the same site of the perfect film. A film's spectrum would be the mean over all its O. In, Ga and Zn count as bonded to O within 2.65, 2.35 and 2.5 Å, and to H within 2.45, 2.2 and 2.25, and H to O within 1.3.", "film's_making": "The film is modelled by 8 cubic, periodic and stoichiometric cells of 174 atoms, with no surface and no hydrogen of their own. A learned potential cooled each from a melt, at 10 K/ps from 1,900 to 700 K, at no pressure. r²SCAN relaxed the cells to zero pressure, though a cube keeps a shear stress of about 1 GPa, and aged them: it put a vacancy (neutral, and +2) or a proton at each O, or a hydride beside each metal atom, relaxed, undid that and relaxed again, and kept any form that was over 0.04 eV lower with no O–O or metal–metal bond. A wider search can still find lower ones. A sputtered or ALD film isn't made so, and its structure may differ.", "known_errors": "At three sites in r²SCAN with a whole hole, a 3×3×3 mesh in place of the four k-points changed the cross-section by 1% on average, and moved the edge and peaks by at most 0.1 eV, though a faint peak can come or go. No larger cell was tried, and no second code has repeated a spectrum.", "lab_check": "Six measured peaks of crystalline β-Ga₂O₃, In₂O₃ and Mg(OH)₂ were compared with our nearest ones. On the scale that we had fixed beforehand, from the highest peaks of ZnO and MgO, r²SCAN's with a whole hole were 1.0 eV off on average, or 30% of the peaks' spacing, which misses our bar of 15%. That matched different peaks of MgO, so after seeing the spectra we set the scale here on ZnO alone. On it the miss is 0.5 eV (15%) with a whole hole in either functional, which is no fresh test. Half a hole does as well on the oxides, but gives no separate first peak in the hydroxide. The heights weren't checked, and we found no measured spectrum of a film like these or of a defect.", "series": "O K edges: oxygen vacancies in amorphous In–Ga–Zn oxide (In:Ga:Zn = 1:4:1)", "cell": {"name": "cell 4, site 149", "atoms_with_no_defect": "In12 Ga48 Zn12 O102", "side_Å": 12.87, "film's_density_g/cm³": 5.53}, "charge": "0", "metals_about_the_vacant_site_in_the_perfect_film": "InGa2Zn", "atoms_within_4_Å_of_the_defect_or_described_below,_by_their_numbers_in_this_cell,_xyz_in_Å": "the vacant site: 0.00 0.00 0.00; Ga 48: -0.94 -0.76 0.87; Zn 70: 0.60 1.15 1.13; Ga 33: -0.41 1.40 -1.78; In 2: 1.23 -1.61 -1.15; O 92: 1.15 0.28 -2.15; O 155: 0.68 2.41 -0.57; O 99: 0.02 -2.56 0.40; O 139: -2.48 -0.90 -0.21; O 79: -2.03 1.78 -0.88; O 83: 2.73 -1.02 0.26; O 171: -1.55 0.05 -2.72; O 75: -1.76 -0.83 2.55; O 170: -0.46 1.95 2.59; O 82: 2.40 1.25 1.97; O 169: 1.37 -1.42 2.76; O 118: -0.53 -2.56 -2.21; Ga 26: -3.07 0.31 -1.62; Ga 58: 2.82 -0.53 2.09; In 0: 2.60 1.86 -1.84; Ga 55: -1.15 -3.50 -0.76; Ga 42: -1.61 0.85 3.48", "O": "atom 92", "is": "the most changed O within 4 Å", "neighbours_(and_how_many_O_each_metal_has)": "Ga at 1.95 Å (5 O), Ga at 2.10 Å (5 O), In at 2.14 Å (5 O), In at 2.17 Å (6 O)", "from_the_defect_Å": 2.45, "in_the_perfect_film": "Ga at 1.97 Å (5 O), Ga at 1.99 Å (6 O), In at 2.16 Å (6 O), In at 2.17 Å (6 O)", "moved_from_there_Å": 0.16, "initial-state_shift_in_r²SCAN_eV": 0.54, "of_which_the_change_from_the_perfect_film_eV": 0.39, "absorption_in_the_perfect_film": {"cross-section_in_Mb_at_every_0.5_eV_from_528_eV": {"r²SCAN, whole hole": "0.00 0.00 0.00 0.00 0.00 0.00 0.00 0.03 0.16 0.46 0.81 0.93 0.85 0.75 0.71 0.73 0.69 0.67 0.69 0.67 0.63 0.61 0.63 0.68 0.73 0.76 0.77 0.80 0.79 0.73 0.60 0.51 0.46 0.39 0.37 0.42 0.43 0.37 0.31 0.28 0.25", "r²SCAN, half a hole": "0.00 0.00 0.00 0.00 0.00 0.00 0.02 0.09 0.24 0.49 0.75 0.86 0.83 0.79 0.80 0.79 0.75 0.74 0.77 0.76 0.72 0.71 0.71 0.74 0.80 0.86 0.90 0.94 0.99 0.94 0.81 0.73 0.61 0.50 0.52 0.57 0.51 0.44 0.38 0.33 0.29", "LAK, whole hole": "0.00 0.00 0.00 0.00 0.00 0.00 0.01 0.04 0.18 0.47 0.79 0.88 0.80 0.70 0.70 0.73 0.67 0.66 0.69 0.66 0.61 0.58 0.60 0.64 0.68 0.69 0.72 0.76 0.76 0.72 0.61 0.53 0.47 0.39 0.37 0.41 0.42 0.36 0.31 0.28 0.25"}, "peaks_in_eV_(and_Mb)": {"r²SCAN, whole hole": "533.4 (0.93), 541.6 (0.80), 545.8 (0.43)", "r²SCAN, half a hole": "533.5 (0.86), 537.1 (0.77), 542.1 (1.00), 545.4 (0.57)", "LAK, whole hole": "533.4 (0.88), 535.4 (0.73), 537.0 (0.69), 541.7 (0.76), 545.8 (0.42)"}, "edge_eV": {"r²SCAN, whole hole": 532.19, "r²SCAN, half a hole": 532.03, "LAK, whole hole": 532.15}, "mean_energy_eV": {"r²SCAN, whole hole": 539.11, "r²SCAN, half a hole": 539.43, "LAK, whole hole": 539.13}}, "absorption_with_the_defect": {"cross-section_in_Mb_at_every_0.5_eV_from_528_eV": {"r²SCAN, whole hole": "0.00 0.00 0.00 0.00 0.00 0.00 0.00 0.04 0.19 0.55 0.95 1.16 1.07 0.84 0.61 0.53 0.57 0.61 0.62 0.62 0.64 0.63 0.60 0.61 0.67 0.73 0.75 0.77 0.74 0.63 0.52 0.45 0.40 0.37 0.38 0.42 0.46 0.42 0.35 0.34 0.30", "r²SCAN, half a hole": "0.00 0.00 0.00 0.00 0.00 0.00 0.02 0.09 0.29 0.61 0.95 1.09 1.07 0.95 0.76 0.67 0.66 0.68 0.66 0.70 0.76 0.74 0.69 0.68 0.75 0.81 0.89 0.97 0.92 0.79 0.67 0.59 0.52 0.48 0.50 0.56 0.55 0.47 0.44 0.39 0.33", "LAK, whole hole": "0.00 0.00 0.00 0.00 0.00 0.00 0.01 0.05 0.22 0.57 0.94 1.11 1.01 0.80 0.59 0.52 0.56 0.59 0.60 0.60 0.61 0.61 0.58 0.58 0.62 0.67 0.69 0.74 0.72 0.63 0.52 0.45 0.40 0.38 0.39 0.42 0.45 0.41 0.35 0.34 0.29"}, "peaks_in_eV_(and_Mb)": {"r²SCAN, whole hole": "533.5 (1.16), 538.2 (0.64), 541.6 (0.77), 546.0 (0.46)", "r²SCAN, half a hole": "533.6 (1.09), 538.1 (0.76), 541.5 (0.97), 545.7 (0.57)", "LAK, whole hole": "533.5 (1.11), 538.1 (0.62), 541.7 (0.75), 546.0 (0.45)"}, "edge_eV": {"r²SCAN, whole hole": 532.1, "r²SCAN, half a hole": 531.92, "LAK, whole hole": 532.06}, "mean_energy_eV": {"r²SCAN, whole hole": 538.98, "r²SCAN, half a hole": 539.19, "LAK, whole hole": 538.99}}, "change_from_the_perfect_film_eV": {"edge": {"r²SCAN, whole hole": -0.09, "r²SCAN, half a hole": -0.11, "LAK, whole hole": -0.09}, "mean energy": {"r²SCAN, whole hole": -0.13, "r²SCAN, half a hole": -0.24, "LAK, whole hole": -0.14}}, "run_times": ["r²SCAN ground state, with core levels and field gradients, in VASP, 2 runs (173 to 174 atoms): 825 to 909 s each on 16 vCPUs (Intel Xeon).", "r²SCAN single point with a core hole, and its absorption at that density, in VASP, 2 runs (173 to 174 atoms): 2,238 to 2,653 s each on 16 vCPUs (AMD EPYC).", "r²SCAN single point with half a core hole, and its absorption at that density, in VASP, 2 runs (173 to 174 atoms): 1,746 to 2,318 s each on 16 vCPUs (AMD EPYC, Intel Xeon).", "LAK single point with a core hole, and its absorption at that density, in VASP, 2 runs (173 to 174 atoms): 2,069 to 2,680 s each on 16 vCPUs (AMD EPYC, Intel Xeon).", "LAK ground state, with core levels and field gradients, in VASP, 2 runs (173 to 174 atoms): 837 to 936 s each on 16 vCPUs (AMD EPYC)."]}